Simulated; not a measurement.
{"formula": "BiMn2O5", "space_group": "Pbam", "property": "the elastic constants, and the bulk, shear and Young's moduli", "method": {"name": "small strains, starting from the crystal as relaxed in PBEsol", "program": "our DFT code", "run_in": "PBEsol", "as_run": ["Our DFT code strained the relaxed crystal, in PBEsol."], "by_quantity": ["bulk modulus: PBEsol, Hill's mean"], "in_general": "The cell is strained slightly along each independent direction, its atoms are relaxed, and the elastic constants are read from the stresses, in the ground state's own method and magnetic order. The moduli are Hill's means for a dense polycrystal at 0 K. They say how a perfect crystal gives at first, and nothing of when it yields or breaks. Our DFT code, VASP or ABINIT gives the forces and stresses, and our own scripts fit the constants to them. Outside our DFT code they also relax the atoms, and they correct VASP's stress for its cutoff."}, "notes": ["Our DFT code strained the relaxed crystal, in PBEsol."], "structure": {"cell": {"a": 7.428, "b": 8.534, "c": 5.687}, "sites": [["Bi", "4g", 0.151, 0.3304, 0], ["Mn", "4e", 0, 0, 0.2605], ["Mn", "4h", 0.0984, 0.647, 0.5], ["O", "4f", 0, 0.5, 0.2851], ["O", "4g", 0.1559, 0.0529, 0], ["O", "4h", 0.1503, 0.0699, 0.5], ["O", "8i", 0.107, 0.7969, 0.255]], "relaxed_in": "PBEsol", "starting_structure": "a measured one from the Crystallography Open Database"}, "values": {"bulk_modulus_in_GPa": 157, "shear_modulus_in_GPa": 74, "Young's_modulus_in_GPa": 193}, "notes_on_the_results": {"notes": ["Elastic constants in GPa (atoms relaxed under strains of about 1%, x along a and y in the plane of a and b): C₁₁ = 183, C₁₂ = 113, C₁₃ = 102, C₂₂ = 319, C₂₃ = 125, C₃₃ = 285, C₄₄ = 83.3, C₅₅ = 76.0, C₆₆ = 70.7.", "A polycrystal, by Hill's mean: bulk modulus 157 GPa, shear modulus 74.3 GPa, Young's modulus 193 GPa, Poisson's ratio 0.30."]}, "run_times": {"this_calculation": ["Our DFT code, PBEsol relaxation in a fixed cell for the elastic constants, 7 runs (64 atoms, 105 k-points, spin-polarised): from 3.2 min (2 steps) to 23 min (6 steps) on 16 vCPUs, summing to 76 min."]}}